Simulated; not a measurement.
{"formula": "LaLuO3", "space_group": "Pnma", "property": "point defect", "of": {"defect": "interstitial La"}, "method": {"name": "r²SCAN supercell at one k-point, searched from several starting structures in PBEsol, corrected for its size, and set against HSE06's band edges", "program": "VASP 6.6.1, with our DFT code for the band edges and the permittivity, and pydefect 0.10.1 for the correction", "known_error": "This sort of defect wasn't checked systematically, but donors' levels deeper than 0.1 eV were 0.4 eV from measured ones on average, and anion vacancies' 0.6 eV; formation energies were 0.5 eV off for Schottky and Frenkel pairs, nearly all in halides, and a like calculation of neutral oxygen vacancies was 0.8 eV off."}, "notes": ["Charges from +3 to −3 were calculated, in a supercell of 80 atoms whose images lie 11.6 Å apart. There, at one mean-value k-point, away from Γ, VASP relaxed 21 defect structures with PBEsol, and then, with r²SCAN, the best at each charge that the defect held. A relaxation stops, often at its first step in the second functional, once it is predicted to gain under 4 meV more in the first or 8 meV in the second, and that gain is counted. One that runs out of steps may have up to 50 meV left. The size correction (after Kumagai and Oba) uses a static permittivity of 27 to 39 by axis.", "Each charge's spin was chosen at a k-point that splits degenerate levels, and in PBEsol unless another came close there, so a higher one may be the true one. Only its likeliest places were calculated, so a lower one may have been missed. Only the nearest neighbours are listed, so longer bonds may be left out.", "The remaining notes are on the crystal's structure and ground state.", "The gap in r²SCAN is typically 20 to 30% too narrow, by our tests."], "caution": "Some of these results are doubtful; see the notes after them.", "structure": {"cell": {"a": 6.009, "b": 8.373, "c": 5.818}, "sites": [["La", "4c", 0.0491, 0.25, 0.4856], ["Lu", "4a", 0, 0, 0], ["O", "4c", 0.4498, 0.25, 0.62], ["O", "8d", 0.1963, 0.5637, 0.6947]], "relaxed_in": "r²SCAN", "starting_structure": "a calculated one from the Materials Project"}, "values": {"stable_charges": null, "transition_levels": null, "formation_energy_with_fermi_level_at_valence_band_top_eV": null, "formation_energy_with_fermi_level_in_mid_gap_eV": null}, "ground_state": {"method": "r²SCAN", "program": "our DFT code", "energy_above_hull_meV_per_atom": 0, "magnetic_order": "none"}, "notes_on_the_results": {"notes": ["The band edges are HSE06's, by our DFT code, 6.4 eV apart. Aligned by the mean electrostatic potential, HSE06's valence-band top lies 0.96 eV below r²SCAN's, and its conduction-band bottom 0.70 eV above r²SCAN's, whose gap is 4.70 eV with the supercell's settings. Unless it is said below, a deep level stays put while those edges move, so its depth changes by that edge's shift.", "The defect's levels aren't settled, since at a charge of +2, 0 and −2 a run didn't finish or didn't settle.", "The study goes on without counting those runs of the defect, so none of the numbers below is settled. That leaves no calculated state at a charge of −2, though one there may be stable. It may lie far lower, so any formation energy below may be far too high, and any charge beyond those that were calculated is a guess. As the Fermi level rises through the gap, the defect's charge goes from +3 to +2, then 0, then −1, then −3. (+3/+2) lies 4.28 eV above the valence-band top and 2.08 eV below the conduction-band bottom. (+2/0) lies 4.30 eV above the valence-band top and 2.06 eV below the conduction-band bottom. It takes more than one electron at once, but there the charge +1 lies 0.01 eV higher, so near that a negative U isn't shown. (0/−1) lies 4.56 eV above the valence-band top and 1.80 eV below the conduction-band bottom. (−1/−3) isn't settled: at a charge of −2, a state that holds its hole may be missing. Whatever that state's energy, the charges −1 and −3 cross 5.54 eV above the valence-band top and 0.83 eV below the conduction-band bottom. The charge of −1 may not be stable at all, since the state at a charge of −2 may lie lower.", "At a charge of +3, it has 6 O at 2.16 to 2.63 Å, and one La atom has moved 0.8 Å away from it. At a charge of +2, with one unpaired electron and 73% of the atoms' spin on two La, it has 6 O at 2.23 to 2.68 Å and 1 La at 2.69 Å, and one La atom has moved 0.8 Å away from it. At a charge of 0, with one unpaired electron and 72% of the atoms' spin on two La, it has 6 O at 2.37 to 2.85 Å and 1 La at 2.61 Å, and one O atom has moved 1.1 Å away from it. At a charge of −1, it has 6 O at 2.42 to 2.93 Å and 1 La at 2.60 Å, and one O atom has moved 1.1 Å away from it. At a charge of −3, it has 5 O at 2.45 to 2.65 Å, 1 La at 2.59 Å and 1 Lu at 2.89 Å, and one La atom has moved 1.0 Å away from it.", "Formation energy, not settled: 3.66 eV with the Fermi level in mid-gap (−5.88 eV at the valence-band top and 3.54 eV at the conduction-band bottom), under the conditions of growth that favour the defect most, with a chemical potential, counted from the element at 0 K, of 0.00 eV for La, in equilibrium with elemental La. Under the conditions that favour it least, it costs 7.62 eV more. Where the energy is below zero, the defect would form until it had moved the Fermi level.", "At a charge of +2 the defect can capture a hole from the valence-band top, which frees 4.28 eV. Its luminescence isn't settled, since its levels aren't, so these numbers are only for information. The atoms then move, by 5.0 amu^½ Å in mass-weighted distance, and give 1.06 eV to phonons, so the emission peaks at 3.21 eV. Of that relaxation, 0.35 eV is the correction for the cell's size, mostly for the ions' polarisation beyond it. The motion and its forces are only those within the cell. By the forces that set off that motion, the phonons' mean energy is 51 meV, and so the Huang–Rhys factor is 21. That makes the band 0.55 eV wide at half its height in the cold, and 0.63 eV at 300 K. The two states' parabolas cross 2.4 eV up, which is the classical barrier to capture without light. Any error in HSE06's gap passes into these energies.", "At a charge of +2 and 0 at least one starting structure didn't settle, or rearranged the whole cell, and is left out. Where La has a partly filled d or f shell, its levels are less sure, since r²SCAN misplaces such a shell. Much of the conduction-band bottom lies on La, whose 4f levels r²SCAN misplaces, so the defect's levels are less sure than usual.", "These further numbers aren't settled. With a calculated band mass of 1.2 free-electron masses, a hydrogen-like model would bind the hole at a charge of −2 by roughly 0.14 eV."]}, "run_times": {"this_property": ["Our DFT code, r²SCAN single point (20 atoms, 36 k-points): 9 s on 4 vCPUs (Intel Xeon 6975P-C).", "Our DFT code, HSE06 single point with band energies (20 atoms, 24 k-points, bands at 1 k-point): 79 s on 16 vCPUs (AMD EPYC).", "Our DFT code, r²SCAN single point with band energies (20 atoms, 64 k-points, bands at 4 k-points): 56 s on 4 vCPUs (Intel Xeon).", "Our DFT code, r²SCAN DFPT Γ-point phonons, permittivity and Born charges with their ground state (20 atoms, 36 k-points, further k-points of its own for the field's response): 2.8 min on 4 vCPUs (Intel Xeon 6975P-C).", "pydefect, finite-size charge corrections, 25 runs: 2 to 6 s each on 4 vCPUs, summing to 63 s.", "Its runs, timed or not, include those on the perfect crystal, and any on an element, but not those behind its hull of competing phases."]}}